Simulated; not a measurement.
{"formula": "Sr2InReO6", "space_group": "P2_1/c", "property": "refractive index and optical absorption", "method": {"name": "r²SCAN by independent particles, moved to HSE06's gap, without excitons, local fields, phonons or spin–orbit coupling", "program": "dft", "known_error": "We have no test on magnets, and in our tests on 54 other crystals with direct gaps over 1.2 eV, it missed the refractive index measured below the gap by 3% on average."}, "notes": ["Spin–orbit coupling, which is left out, may change the gap and this spectrum.", "The onsets share the error of HSE06's gap. In our one test on a magnet of a 4d or 5d metal HSE06's gap was about 2 eV wider than the measured one, and in 44 magnetic insulators of 3d metals it missed by 0.7 eV on average.", "Coordinates of k are in the reciprocal axes of the conventional cell.", "The remaining notes are on the crystal's structure and ground state.", "The magnetic orders were compared without spin–orbit coupling, which is strong on Re, and can change which is lowest.", "r²SCAN can choose the wrong magnetic order, or give one to a crystal that really has none."], "caution": "Some of these results are doubtful; see the notes after them.", "structure": {"cell": {"a": 5.714, "b": 5.737, "c": 9.912, "beta": 125.65}, "sites": [["Sr", "4e", 0.2558, 0.0312, 0.7489], ["In", "2a", 0, 0, 0], ["Re", "2d", 0.5, 0, 0.5], ["O", "4e", 0.1964, 0.0126, 0.2628], ["O", "4e", 0.259, 0.7074, 0.0382], ["O", "4e", 0.335, 0.2273, 0.0331]], "relaxed_in": "r²SCAN", "starting_structure": "a calculated one from the Open Quantum Materials Database"}, "values": {"refractive_index_at_long_wavelengths": 2.39, "electronic_permittivity": 5.71, "refractive_index_at_589_nm": 1.07, "refractive_index_at_589_nm_by_polarisation": {"nearly perpendicular to the ab plane": 0.82, "along b": 0.87, "at 9° from a": 1.42}, "birefringence_at_long_wavelengths": 0.166, "birefringence_at_589_nm": 0.599, "abbe_number": null, "onset_of_direct_absorption_at_1_per_μm_eV": 1.47, "onset_above_band_gap_eV": 0.16, "onset_of_direct_absorption_at_10_per_μm_eV": 1.49, "direct_absorption_at_589_nm_per_μm": 1.1, "efficiency_of_an_ideal_solar_cell_0.5_μm_thick_by_direct_absorption_percent": 16.9}, "ground_state": {"method": "r²SCAN", "program": "dft", "energy_above_hull_meV_per_atom": 37, "magnetic_order": "ferromagnetic"}, "notes_on_the_results": {"notes": ["Every transition is moved up by 1.19 eV, which makes the least direct gap 1.47 eV, as in HSE06. The band gap in HSE06 is 1.31 eV, and without phonons nothing is absorbed between the two.", "The transition across r²SCAN's least direct gap, at the zone-boundary point k = (0.5, 0, −1), is forbidden or nearly so: its Kane energy 2|p|²/m is under 0.01 eV. No transition at that point up to 3.0 eV higher has a mean Kane energy of 1 eV. But absorption is strong just above that gap, so the transition across the least direct gap doesn't describe the edge.", "The polarisations' onsets lie close together: their spread, from where one reaches 1 per μm to where all do, is 0.01 eV.", "Up to 8 eV, the mean ε₂, smoothed, has peaks of 8.8 at 1.7 eV, 4.5 at 5.8 eV and 4.1 at 7.3 eV.", "Light of 589 nm lies above the direct gap, so the index there is the real part of a complex one, which we haven't tested and which can change fast with the wavelength. The mean index rises by 0.5878 from 656 to 486 nm, for an Abbe number of 0.2, which doesn't count, since the crystal absorbs at or near those wavelengths.", "Sunlight (AM1.5G) offers 35.7 mA/cm² above the band gap of 1.31 eV, of which a film 500 nm thick on a mirror, with no reflection at its front, absorbs 18.5 by direct transitions. With only the radiative loss of a perfect absorber with that gap, a film's efficiency would be 16.9%. That is as uncertain as the absorption near the edge.", "The shift exceeds the gap that it corrects, so the strength of the absorption near the edge is uncertain. Where that absorption is strong, the index is uncertain too, even at long wavelengths. In a magnet one shift for all transitions is crude, and those within an ion's own shell, which colour many such crystals, are missing. If p, d or f levels of Re form a band edge, spin–orbit coupling mixes them, which can brighten a weak or forbidden transition, though not one that parity forbids.", "HSE06 can hold up moments and open a false gap in a compound of a 4d or 5d metal that is really a metal, as many ruthenates and molybdates are.", "The remaining notes are on the crystal's structure and ground state.", "Without a U, the gap in r²SCAN of a compound with moments on an open d shell can be several times too narrow."]}, "run_times": {"this_property": ["HSE06 single point with band energies (20 atoms, 36 k-points, bands at 9 k-points, spin-polarised): 99 s on 16 vCPUs (AMD EPYC).", "r²SCAN single point with independent-particle optics, 2 runs (20 atoms, 192 k-points, spin-polarised): 62 s (1 k-point for the optics, 54 empty bands) and 15 min (88 empty bands) on 16 vCPUs (AMD EPYC).", "Together these used 4.8 vCPU-hours."]}}